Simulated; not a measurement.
{"formula": "NaSn", "space_group": "I4_1/acd", "property": "band gap", "method": {"name": "HSE06, without phonons or spin–orbit coupling, but for the values that name the coupling", "program": "dft", "known_error": "In our tests on 27 semiconductors to which it gave under 1 eV, HSE06 missed the measured gap by 0.2 eV on average."}, "notes": ["HSE06's band edges were sought on its k-mesh, at points where the ground state's bands lie at or near their edges, and where its own levels pointed to a narrower gap. So a place that symmetry doesn't fix is usually taken from those bands, and is only rough.", "The change that spin–orbit coupling makes to the gap is from HSE06 made self-consistent with it.", "Coordinates of k are in the reciprocal axes of the conventional cell.", "The remaining notes are on the crystal's structure and ground state.", "A real form can lie above another if it is made at high pressure or temperature. DFT can also misrank two forms, as r²SCAN puts rutile above anatase, and hcp Co above bcc."], "caution": "The crystal's structure or ground state is in some doubt; see the notes after the results.", "structure": {"origin_choice": 2, "cell": {"a": 10.44, "c": 17.43}, "sites": [["Na", "16e", 0.1252, 0, 0.25], ["Na", "16f", 0.128, 0.378, 0.125], ["Sn", "32g", 0.07, 0.1253, 0.4357]], "relaxed_in": "r²SCAN", "starting_structure": "a measured one from the Crystallography Open Database"}, "values": {"band_gap_eV": 0.73, "gap_type": "indirect", "valence_top_at": "zone-boundary point k = (0, 0, 1)", "conduction_bottom_at": "near k = (0.47, 0.47, 0)", "least_direct_gap_eV": 0.77, "least_direct_gap_at": "zone-boundary point k = (0, 0, 1)", "band_gap_with_spin_orbit_eV": 0.73, "least_direct_gap_with_spin_orbit_eV": 0.77}, "ground_state": {"method": "r²SCAN", "program": "dft", "energy_above_hull_meV_per_atom": 8, "band_gap_eV": 0.69, "band_gap_with_spin_orbit_eV": 0.69, "magnetic_order": "none"}, "notes_on_the_results": {"notes": ["The remaining notes are on the crystal's structure and ground state.", "The crystal lies 8 meV per atom above another structure of this formula, one from our own calculations in space group I4_1/a."]}, "run_times": {"this_property": ["HSE06 single point with band energies, 2 runs (32 atoms): 42 s (9 k-points, bands at 2 k-points) and 48 s (16 k-points, bands at 6 k-points) on 32 vCPUs (AMD EPYC).", "HSE06+SOC single point with band energies (32 atoms, 9 k-points, bands at 2 k-points): 4.3 min on 32 vCPUs (AMD EPYC).", "Together these used 3.1 vCPU-hours."]}}